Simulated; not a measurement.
{"formula": "In6WO12", "space_group": "R-3", "property": "point defect", "of": {"defect": "W vacancy"}, "method": {"name": "HSE06 supercell at one k-point, with the atoms relaxed from where r²SCAN left them after a search in PBEsol, and corrected for its size, with r²SCAN's changes of energy in a larger supercell of 152 atoms", "program": "VASP 6.6.1, with our DFT code for the band gap and the permittivities, and pydefect 0.10.1 for the correction", "known_error": "This sort of defect wasn't checked systematically, but donors' levels deeper than 0.1 eV were 0.3 eV from measured ones on average, and anion vacancies' 0.5 eV; those tests had no larger supercell and no relaxation in the hybrid."}, "notes": ["Charges from +4 to −6 were calculated, in a supercell of 76 atoms whose images lie 9.5 Å apart. There, at one mean-value k-point, away from Γ, VASP relaxed 90 defect structures with PBEsol, and then, with r²SCAN, the best at each charge that the defect held. A relaxation stops, often at its first step in the second functional, once it is predicted to gain under 4 meV more in the first or 8 meV in the second, and that gain is counted. One that runs out of steps may have up to 50 meV left. The size correction (after Kumagai and Oba) uses a static permittivity of 18 to 45 by axis.", "Only the nearest neighbours are listed, so longer bonds may be left out.", "In such a compound of W, HSE06's gap may be too wide as well as too narrow, and the levels' depths err with it.", "The remaining notes are on the crystal's structure and ground state.", "The gap in r²SCAN is typically 20 to 30% too narrow, by our tests."], "caution": "Some of these results are doubtful; see the notes after them.", "values": {"host_band_gap_eV": 3.76, "stable_charges": null, "transition_levels": [{"charges": "+4/+3", "above_valence_band_eV": 1.41, "below_conduction_band_eV": 2.35}, {"charges": "+3/+1", "above_valence_band_eV": 1.77, "below_conduction_band_eV": 1.99}, {"charges": "+1/-1", "above_valence_band_eV": null, "below_conduction_band_eV": null}, {"charges": "-1/-2", "above_valence_band_eV": 2.31, "below_conduction_band_eV": 1.45}, {"charges": "-2/-3", "above_valence_band_eV": 2.91, "below_conduction_band_eV": 0.84}, {"charges": "-3/-6", "above_valence_band_eV": 2.95, "below_conduction_band_eV": 0.81}]}, "structure": {"cell": {"a": 9.517, "c": 8.951}, "sites": [["In", "18f", 0.0331, 0.2492, 0.6442], ["W", "3a", 0, 0, 0], ["O", "18f", 0.0167, 0.1766, 0.8813], ["O", "18f", 0.0193, 0.2186, 0.3945]], "relaxed_in": "r²SCAN", "starting_structure": "a measured one from the Crystallography Open Database"}, "ground_state": {"method": "r²SCAN", "program": "our DFT code", "energy_above_hull_meV_per_atom": 7, "magnetic_order": "none"}, "notes_on_the_results": {"notes": ["VASP then relaxed the perfect cell and eleven of the defect's structures in HSE06, on the same lattice. The perfect cell's atoms moved by up to 0.02 Å, which gained 0.05 eV, and the defect's structures were given the same moves beforehand. The valence-band top is the perfect cell's highest level, moved by r²SCAN's step from its k-point to the true top. The gap of 3.76 eV is HSE06's by our DFT code on r²SCAN's structure, plus the 0.06 eV by which relaxing widened it at the cell's k-point. These values leave out spin–orbit coupling, which hardly changes the ground state's gap.", "The study in r²SCAN has these doubts. The closed shell at a charge of 0 came out unstable beside a stable open one, from whose structure it wasn't started. So a lower form or spin of it may have been missed, and its energy and levels aren't settled. That charge may be the lowest in mid-gap, so the energy there isn't settled. With the Fermi level at the conduction-band bottom, In on W's site and a distant vacancy of In together cost 4.4 eV less, so there this vacancy may turn into such a pair. The hybrid started only from its structures, so a level beside a charge of 0 isn't settled here either.", "With r²SCAN, VASP also relaxed the states that are stable or nearly so in a larger supercell, of 152 atoms whose images lie 12.5 Å apart, and corrected them likewise. That changed their energies by +0.72 eV at +4, +0.54 eV at +3, +0.35 eV at +2, +0.02 eV at +1, −0.15 eV at 0, −0.12 eV at −1, −0.02 eV at −2, +0.28 eV at −3, +0.71 eV at −4, +0.96 eV at −5 and +1.45 eV at −6. HSE06 wasn't run in that cell, and its energies at those charges are given the same changes. A still larger cell might move a level by up to as much again, either way.", "As the Fermi level rises through the gap, the defect's charge seems to go from +4 to +3, then +1, then −1, then −2, then −3, then −6. (+4/+3) lies 1.41 eV above the valence-band top and 2.35 eV below the conduction-band bottom. (+3/+1) lies 1.77 eV above the valence-band top and 1.99 eV below the conduction-band bottom. It takes more than one electron at once (negative U), and there the charge +2 lies 0.34 eV higher. (+1/−1) isn't settled, and came out 1.78 eV above the valence-band top and 1.98 eV below the conduction-band bottom. It takes more than one electron at once (negative U), and there the charge 0 lies 0.14 eV higher. (−1/−2) lies 2.31 eV above the valence-band top and 1.45 eV below the conduction-band bottom. (−2/−3) lies 2.91 eV above the valence-band top and 0.84 eV below the conduction-band bottom. (−3/−6) lies 2.95 eV above the valence-band top and 0.81 eV below the conduction-band bottom. It takes more than one electron at once (negative U), and there the charge −4 lies 0.39 eV higher and −5 lies 0.42 eV higher.", "Counting from the valence-band top, the study from r²SCAN's energies, in HSE06's gap of 3.70 eV on r²SCAN's structure, has (+4/+3) at 1.33 eV; (+3/−1) at 1.76 eV; (−1/−2) at 2.33 eV; (−2/−6) at 2.90 eV. Not all of that study's levels are settled.", "At a charge of −6, its 6 nearest O (at first 1.92 Å away) move about 0.5 Å outwards. At a charge of −3, with one unpaired electron and 95% of the atoms' spin on two O, its 6 nearest O (at first 1.92 Å away) move by up to 0.6 Å outwards and 0.2 Å inwards, and two O have formed a bond of 1.31 Å. At a charge of −2, one O atom nearby moves 1.8 Å, into the empty site, and then has 2 O at 1.41 to 1.45 Å. At a charge of −1, with one unpaired electron and 75% of the atoms' spin on two O, one O atom nearby moves 1.7 Å, and then has 2 O at 1.30 to 1.37 Å. At a charge of +1, with one unpaired electron and 90% of the atoms' spin on two O, one O atom nearby moves 1.7 Å, and then has 1 O at 1.30 Å, while one other O atom moves 1.4 Å towards the site, and 5 atoms have between them formed 3 O–O bonds of 1.30 to 1.44 Å.", "At a charge of 0 it can rearrange, but the best such structure that was found misses being stable by 0.14 eV where it comes nearest: one O atom nearby moves 1.2 Å, and then has 2 O at 1.40 to 1.43 Å, while 3 other O atoms move 0.7 to 1.0 Å, and 4 atoms have between them formed 3 O–O bonds of 1.40 to 1.43 Å.", "The defect's own relaxation in HSE06 gained 0.10 eV at +4, 0.11 eV at +3, 0.22 eV at +2, 0.13 eV at +1, 0.09 eV at 0, 0.11 eV at −1, 0.04 eV at −2, 0.08 eV at −3, 0.07 eV at −4, 0.55 eV at −5 and 0.08 eV at −6.", "The following capture's numbers are only for information, and aren't settled, since one of its two states isn't counted as stable. At a charge of 0 the defect can capture a hole from the valence-band top, which frees 1.91 eV. The atoms then rearrange, by 13.9 amu^½ Å in mass-weighted distance, and give 1.63 eV to phonons, so the emission peaks at 0.29 eV. Of that relaxation, 0.35 eV is the correction for the cell's size, mostly for the ions' polarisation beyond it. The motion and its forces are only those within the cell. An atom moves by 1.5 Å or more, so that distance is too long if a like site lies nearer. By the forces that set off that motion, the phonons' mean energy is 34 meV, and so the Huang–Rhys factor is 48. That makes the band 0.55 eV wide at half its height in the cold, and 0.73 eV at 300 K. The two states' parabolas cross 0.01 eV up, which is the classical barrier to capture without light. Any error in HSE06's gap passes into these energies. This capture is at the level (+1/0), 1.91 eV above the valence-band top and 1.84 eV below the conduction-band bottom. That isn't among the levels above, since the state at a charge of 0 misses being stable by 0.14 eV where it comes nearest. In that state, one O atom nearby moves 1.2 Å, and then has 2 O at 1.40 to 1.43 Å, while 3 other O atoms move 0.7 to 1.0 Å, and 4 atoms have between them formed 3 O–O bonds of 1.40 to 1.43 Å.", "At a charge of −4 or above, the vacancy's holes can bond the anions around it in many ways. So further starting structures brought those anions together, or moved one towards the empty site. The most promising new structures, if any, were also relaxed in r²SCAN, and count where it finds them clearly lower. A still lower one isn't ruled out. At a charge of −6 the correction for the cell's size is 2.9 eV. It takes the charge as a point, and hasn't been tested here at so high a charge, so what rests on that state is less sure than usual."]}, "run_times": {"this_property": ["Our DFT code, r²SCAN single point (19 atoms, 54 k-points): 5 s on 4 vCPUs (Intel Xeon 6975P-C).", "Our DFT code, HSE06 single point with band energies (19 atoms, 54 k-points, bands at 2 k-points): 58 s on 16 vCPUs (AMD EPYC).", "Our DFT code, r²SCAN single point with band energies (19 atoms, 100 k-points, bands at 4 k-points): 14 s on 4 vCPUs (Intel Xeon Platinum 8488C).", "Our DFT code, r²SCAN DFPT Γ-point phonons, permittivity and Born charges with their ground state (19 atoms, 81 k-points, further k-points of its own for the field's response): 52 s on 16 vCPUs (AMD EPYC).", "pydefect, finite-size charge corrections, 119 runs: 2 to 4 s each on 4 vCPUs, summing to 4.5 min.", "Its runs, timed or not, include those on the perfect crystal, and the semilocal search for the defect's structures."]}}